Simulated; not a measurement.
{"material": "amorphous Hf₈₆Y₁₄ oxide", "family": "amorphous high-κ oxides", "design": {"base": "Hf", "second": "Y", "second_percent": 14, "third": null, "third_percent": 0, "fourth": null, "fourth_percent": 0, "nitrogen": 0}, "nominal_atomic_percent": {"Hf": 29.35, "O": 65.87, "Y": 4.78}, "method": "One cell of this glass, which learned potentials quenched from the melt and DFT then relaxed. One cell's values scatter about the glass's. Springs kept the hot anions from pairing. So fast a quench leaves more disorder than a real glass has, and the composition may really crystallise or unmix. VASP then calculated the cells in r²SCAN+rVV10 at one k-point, without spin. A cell counts as relaxed if no force is over 0.15 eV/Å. A learned potential proposes how the ions follow a strain or a field, and directions in which it slides are pinned. That can leave one cell's modulus a fifth too high. The moduli are Voigt's averages, an upper bound. Neighbours are counted within 1.32 times the cation's usual distance to its three nearest anions, and their means are over the cations. The mean bond length averages each kind of bond's median. The formation energy is from the elements' crystals and molecules, whose runs had their own cutoff and k-meshes, with no correction. The electrons' responses are plain r²SCAN's. The spectrum is of independent electrons on a finer mesh, with the empty bands raised by HSE06's shift. Tauc's line is fitted where α is 30,000 to 200,000 per cm, and no gap is given where it ends well below the cells' lowest transitions. The index is at 633 nm, from ε∞ in a finite field, with that spectrum's dispersion.", "check_against_measurements": {"summary": "Against measurements on dense films and bulk glasses of oxides and oxynitrides, this method's mean error, and its root-mean-square error in a change, were: density 1% low and 5% (45 cases); Young's modulus 18% low and 21% (29 cases); index 1% high and 3% (34 cases); dielectric constant κ 3% low and 37% (76 cases); Tauc gap 13% low and 23% (31 cases, and 1 with no value). Over amorphous materials of all sorts, they were 1% high and 2% for 50 bond lengths, and 1% high and 13% for 53 coordination numbers. No formation energy or thermal conductivity was compared.", "properties": {"density": {"bar": "met", "least_change_taken_as_resolved": "12%"}, "Young's modulus": {"bar": "missed, with an error in a change of 21% (23% among films), against a bar of 11% and 64% for predicting no change", "least_change_taken_as_resolved": "26%"}, "refractive index": {"bar": "missed, with an error in a change of 4.1% among films, against a bar of 3.5% and 19% for predicting no change", "least_change_taken_as_resolved": "7%"}, "dielectric constant κ": {"bar": "missed, with an error in a change of 37% (45% among films), against a bar of 15% and 90% for predicting no change", "least_change_taken_as_resolved": "57%"}, "Tauc gap": {"bar": "missed, with an error in a change of 23%, against a bar of 9% and 39% for predicting no change", "least_change_taken_as_resolved": "26%"}, "mean bond length": {"bar": "missed, with an error in a change of 2.7% among films, against a bar of 2% and 22% for predicting no change", "least_change_taken_as_resolved": "4%"}, "mean coordination number": {"bar": "missed, with an error in a change of 13% (15% among films), against a bar of 10% and 69% for predicting no change", "least_change_taken_as_resolved": "17%"}}}, "atoms_in_the_cell": {"Hf": 29, "O": 64, "Y": 4}, "density_g_per_cm3": 8.86, "youngs_modulus_gpa": 142.32, "mean_coordination": 6.182, "mean_bond_length_angstrom": 2.116, "formation_energy_ev_per_atom": -3.743, "static_dielectric_constant": 18.343, "refractive_index": 2.072, "tauc_gap_ev": 5.419, "bulk_modulus_gpa": 132.765, "shear_modulus_gpa": 53.855, "electronic_dielectric_constant": 4.171, "hse06_gap_between_levels_at_gamma_ev": 5.452, "failures": [], "structure_from_the_learned_potential": {"cubic_cell_side_angstrom": 10.717, "positions_angstrom": {"Hf": [[6.069, 2.776, 5.142], [3.4, 1.465, 6.433], [4.208, 7.653, 1.395], [5.828, 5.815, 4.149], [5.574, 10.607, 8.318], [0.783, 7.224, 6.548], [5.746, 10.642, 3.422], [3.601, 0.357, 0.591], [2.254, 9.22, 3.843], [8.394, 5.719, 6.211], [6.314, 6.904, 8.88], [1.621, 1.963, 3.314], [0.8, 9.834, 1.179], [1.495, 6.11, 0.527], [7.82, 8.726, 5.74], [3.754, 3.801, 0.673], [6.68, 2.621, 1.833], [6.529, 3.126, 8.763], [7.322, 7.951, 2.465], [4.526, 8.635, 5.938], [9.481, 4.565, 9.051], [8.159, 10.393, 10.15], [1.644, 2.869, 9.031], [0.398, 3.936, 5.998], [9.315, 7.45, 10.679], [9.079, 1.611, 6.895], [0.391, 10.391, 8.783], [2.4, 5.312, 3.538], [9.564, 2.304, 0.775]], "O": [[0.117, 3.29, 10.297], [9.678, 9.028, 9.494], [4.987, 1.046, 5.034], [3.08, 2.114, 10.356], [4.394, 10.015, 9.829], [4.792, 1.825, 8.001], [6.557, 4.766, 5.695], [10.634, 5.968, 10.031], [5.286, 7.291, 10.476], [7.654, 9.562, 3.763], [1.732, 3.558, 4.543], [0.776, 5.24, 2.226], [8.247, 9.0, 0.962], [6.806, 1.078, 9.372], [5.659, 9.132, 1.994], [10.39, 3.061, 7.798], [10.232, 0.386, 0.241], [3.955, 5.801, 4.855], [2.455, 4.589, 10.066], [5.987, 7.81, 4.818], [1.055, 5.834, 5.067], [8.107, 6.223, 9.603], [8.408, 3.64, 1.869], [2.95, 9.438, 1.737], [3.807, 10.193, 7.137], [5.053, 1.111, 1.89], [7.955, 4.387, 7.745], [2.279, 0.706, 4.734], [1.829, 10.057, 10.129], [1.91, 0.888, 1.644], [8.846, 10.54, 5.921], [2.518, 7.374, 3.04], [9.365, 4.343, 5.037], [6.91, 9.152, 9.139], [4.673, 7.434, 7.585], [10.26, 5.561, 7.257], [10.346, 1.955, 5.372], [7.913, 1.101, 1.102], [4.286, 3.251, 5.881], [10.422, 2.071, 2.622], [5.88, 3.845, 3.301], [2.184, 3.628, 7.267], [2.4, 8.304, 5.598], [5.799, 6.602, 2.307], [9.323, 0.648, 8.582], [3.437, 5.613, 1.59], [2.736, 7.497, 10.668], [0.352, 7.884, 1.0], [0.375, 9.906, 3.201], [8.62, 6.612, 1.661], [7.354, 7.228, 7.085], [2.185, 6.505, 7.769], [1.664, 1.118, 7.976], [9.581, 7.683, 5.863], [5.663, 3.347, 0.212], [7.157, 1.541, 3.693], [8.257, 3.187, 9.946], [2.937, 3.282, 2.415], [6.225, 9.729, 6.543], [1.003, 8.918, 7.713], [4.185, 9.579, 4.142], [7.178, 2.191, 6.785], [7.925, 6.499, 4.144], [5.477, 4.916, 8.593]], "Y": [[9.289, 0.52, 3.849], [3.829, 5.168, 7.085], [9.448, 5.167, 3.015], [2.958, 8.414, 8.771]]}}, "structure_relaxed_by_dft": {"cubic_cell_side_angstrom": 10.71, "positions_angstrom": {"Hf": [[6.063, 2.772, 5.143], [3.392, 1.454, 6.428], [4.2, 7.653, 1.406], [5.833, 5.806, 4.148], [5.574, 10.595, 8.306], [0.783, 7.214, 6.542], [5.748, 10.639, 3.431], [3.596, 0.354, 0.585], [2.253, 9.231, 3.837], [8.388, 5.707, 6.214], [6.305, 6.899, 8.87], [1.62, 1.966, 3.303], [0.793, 9.826, 1.174], [1.496, 6.114, 0.529], [7.815, 8.721, 5.728], [3.753, 3.805, 0.663], [6.674, 2.622, 1.835], [6.523, 3.121, 8.776], [7.31, 7.942, 2.466], [4.512, 8.615, 5.922], [9.472, 4.568, 9.048], [8.151, 10.39, 10.142], [1.648, 2.878, 9.033], [0.411, 3.928, 5.997], [9.308, 7.444, 10.679], [9.072, 1.615, 6.892], [0.396, 10.388, 8.772], [2.409, 5.301, 3.533], [9.56, 2.305, 0.773]], "O": [[0.121, 3.295, 10.293], [9.691, 9.026, 9.505], [4.986, 1.04, 5.037], [3.082, 2.11, 10.352], [4.394, 10.004, 9.82], [4.789, 1.817, 7.995], [6.563, 4.75, 5.687], [10.622, 5.96, 10.031], [5.292, 7.303, 10.474], [7.658, 9.563, 3.754], [1.753, 3.546, 4.548], [0.785, 5.236, 2.227], [8.222, 8.989, 0.952], [6.802, 1.073, 9.373], [5.644, 9.125, 2.011], [10.378, 3.058, 7.795], [10.222, 0.394, 0.238], [3.963, 5.81, 4.853], [2.453, 4.586, 10.051], [5.989, 7.812, 4.8], [1.057, 5.821, 5.056], [8.104, 6.222, 9.591], [8.4, 3.637, 1.868], [2.935, 9.44, 1.74], [3.802, 10.177, 7.129], [5.044, 1.104, 1.896], [7.942, 4.381, 7.747], [2.284, 0.696, 4.721], [1.832, 10.053, 10.12], [1.9, 0.887, 1.634], [8.84, 10.54, 5.919], [2.536, 7.366, 3.031], [9.362, 4.339, 5.036], [6.913, 9.142, 9.11], [4.664, 7.419, 7.579], [10.256, 5.555, 7.259], [10.35, 1.958, 5.37], [7.909, 1.1, 1.106], [4.283, 3.247, 5.882], [10.415, 2.099, 2.625], [5.856, 3.84, 3.299], [2.174, 3.636, 7.265], [2.391, 8.291, 5.583], [5.79, 6.59, 2.307], [9.313, 0.645, 8.576], [3.432, 5.61, 1.578], [2.739, 7.506, 10.666], [0.35, 7.87, 1.011], [0.363, 9.917, 3.196], [8.612, 6.601, 1.667], [7.337, 7.218, 7.068], [2.174, 6.5, 7.773], [1.668, 1.12, 7.965], [9.576, 7.673, 5.871], [5.664, 3.332, 0.205], [7.153, 1.549, 3.693], [8.256, 3.185, 9.949], [2.929, 3.283, 2.402], [6.215, 9.714, 6.523], [0.999, 8.914, 7.695], [4.181, 9.57, 4.139], [7.17, 2.183, 6.789], [7.917, 6.508, 4.154], [5.472, 4.913, 8.595]], "Y": [[9.283, 0.537, 3.846], [3.83, 5.168, 7.083], [9.452, 5.162, 3.018], [2.956, 8.41, 8.763]]}}, "run_times": ["melt and quench on the learned potential PET-MAD-S 1.6 (with VASP's single points, to correct its pressure), 2 runs (97 to 102 atoms): 10,647 to 11,599 s each on 4 vCPUs (AMD EPYC).", "r²SCAN+rVV10 relaxation in VASP, 6 runs (97 to 102 atoms): 313 to 555 s each on 16 vCPUs (AMD EPYC, Intel Xeon).", "r²SCAN response to a field in VASP, 4 runs (97 to 102 atoms): 929 to 1,906 s each on 16 vCPUs (AMD EPYC, Intel Xeon).", "r²SCAN+rVV10 force constants in VASP, 4 runs (97 to 102 atoms): 666 to 881 s each on 16 vCPUs (AMD EPYC).", "r²SCAN+rVV10 elastic constants in VASP, 5 runs (97 to 102 atoms): 774 to 1,457 s each on 16 vCPUs (AMD EPYC, Intel Xeon).", "HSE06 levels in VASP, 4 runs (97 to 102 atoms): 176 to 329 s each on 16 vCPUs (AMD EPYC, Intel Xeon).", "r²SCAN optical spectrum in VASP, 4 runs (97 to 102 atoms): 344 to 603 s each on 16 vCPUs (AMD EPYC, Intel Xeon).", "melt and quench on the learned potential PET-MAD-S 1.6, 4 runs (97 to 102 atoms): 3,846 to 8,044 s each on 4 vCPUs (AMD EPYC, Intel Xeon).", "r²SCAN+rVV10 elastic constants in VASP, with no result: 937 s on 16 vCPUs (AMD EPYC)."]}